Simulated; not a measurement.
{"formula": "La2MgMnSe5", "space_group": "Cmc2_1", "property": "magnetic ordering temperature, exchange couplings and magnons", "method": {"name": "r²SCAN linear response, with a classical Monte Carlo", "program": "The DFT code and UppASD 6.0.2"}, "notes": ["The spins are turned slightly, with all the electrons free to relax, and the energy is mapped on E = −Σ J e·e over pairs of unit vectors, so a positive J favours parallel spins.", "The magnons are from linear spin-wave theory without anisotropy.", "The Curie–Weiss temperature is much rougher than an ordering temperature, and can have the wrong sign where couplings compete.", "A coupling's neighbours are the number of such pairs that an atom of its first site has, on average.", "With the same couplings, quantum spins S would have mean-field and Curie–Weiss temperatures (S + 1)/S times as large as these classical ones.", "The remaining notes are on the crystal's structure and ground state.", "r²SCAN can choose the wrong magnetic order, or give one to a crystal that really has none."], "caution": "Some of these results are doubtful; see the notes after them.", "structure": {"cell": {"a": 4.171, "b": 17.498, "c": 12.23}, "sites": [["La", "4a", 0, 0.114, 0], ["La", "4a", 0, 0.1315, 0.3841], ["Mg", "4a", 0, 0.2053, 0.6736], ["Mn", "4a", 0, 0.4407, 0.2314], ["Se", "4a", 0, 0.0496, 0.6261], ["Se", "4a", 0, 0.2877, 0.0246], ["Se", "4a", 0, 0.3101, 0.3299], ["Se", "4a", 0, 0.3564, 0.6869], ["Se", "4a", 0, 0.4969, 0.9128]], "relaxed_in": "r²SCAN", "starting_structure": "a calculated one from the Alexandria database"}, "values": {"neel_temperature_K": 32, "mean_field_temperature_K": 160, "curie_weiss_temperature_K": -169, "model_keeps_the_order": true, "magnon_bandwidth_meV": 17, "fastest_magnon_speed_km_per_s": 11, "slowest_magnon_speed_km_per_s": 0.12, "mean_spins_with_what_they_induce_μB": {"Mn": 4.92}, "chief_couplings": [{"pair": "Mn–Mn", "distance_Å": 4.17, "neighbours": 2, "spins": "opposed", "J_meV": -19.6}, {"pair": "Mn–Mn", "distance_Å": 6.46, "neighbours": 2, "spins": "parallel", "J_meV": -0.32}, {"pair": "Mn–Mn", "distance_Å": 7.69, "neighbours": 4, "spins": "opposed", "J_meV": -0.7}, {"pair": "Mn–Mn", "distance_Å": 8.99, "neighbours": 4, "spins": "half opposed", "J_meV": -0.19}]}, "ground_state": {"method": "r²SCAN", "program": "dft", "energy_above_hull_meV_per_atom": 20, "magnetic_order": "antiferromagnetic"}, "notes_on_the_results": {"notes": ["In this calculation it is an insulator.", "All of one atom's couplings add up to: Mn +41.4 meV. In such a sum each counts as positive where it favours this order. The model fades them out between 7 and 14 Å, and each sum is of the faded ones, though the chief couplings are given whole. In the model, parallel spins lie 43 meV per spin above this order, with the structure held.", "This order isn't quite stable in the model, but cooling it in UppASD finds nothing that is lower by a thousandth of its energy.", "In one direction its order has next to no stiffness, since its layers or chains are hardly coupled or since couplings cancel, and a lone layer or chain of such spins never quite orders. So the Monte Carlo's figure is only an estimate: the temperature at which the order spreads across the finite sample that was simulated, or across one of its layers. Whether and where the real crystal orders would depend on its anisotropy and on quantum fluctuations, which are left out.", "The response is on a k-mesh of 24 points, with a smearing of 0.05 eV.", "For Cr, Mn, Fe and Ni, r²SCAN's couplings are usually too strong (judging by Alaei et al., arXiv:2504.15764). Classical spins order too low, which partly hides that in the temperature.", "The remaining notes are on the crystal's structure and ground state.", "Without a U, the gap in r²SCAN of a compound with moments on an open d shell can be several times too narrow."]}, "run_times": {"this_property": ["r²SCAN single point (36 atoms, 20 k-points, spin-polarised, light settings): 45 s on 16 vCPUs (AMD EPYC).", "r²SCAN single point with exchange couplings (36 atoms, 24 k-points, spin-polarised): 6.4 min on 16 vCPUs (Intel Xeon).", "UppASD, classical Heisenberg Monte Carlo temperature scan with the model's ground state and spin waves (4 spins and 108 couplings per cell, supercells of some thousands of spins): 2.9 min on 2 vCPUs (AMD EPYC).", "UppASD, classical Heisenberg Monte Carlo temperature scan with the model's ground state and spin waves, repeated with runs 16 times as long (4 spins and 108 couplings per cell, supercells of some thousands of spins): 16 min on 4 vCPUs (AMD EPYC).", "Together these used 3.1 vCPU-hours."]}}